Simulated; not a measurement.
{"formula": "BaNb2O3(AsO4)2", "space_group": "R-3m", "property": "phonon spectrum", "method": {"name": "harmonic phonons by finite displacements in r²SCAN", "program": "Our DFT code for the forces and phonopy 4.13 for the interpolation, with our own scripts for the force constants and sums", "known_error": "In our tests of r²SCAN, 11 of 136 crystals with a measured structure had an imaginary mode, and in 7 crystals whose lowest mode was at 20i to 73i cm⁻¹, VASP's lay within 9 cm⁻¹ of it."}, "notes": ["The force constants are from frozen waves at 4 distinct wavevectors, on a superlattice that is at least 10 Å across.", "The LO–TO splitting is from Born charges and ε∞ found by perturbation theory in our DFT code with r²SCAN.", "The optical frequencies at Γ are without the shift of the longitudinal modes.", "The zone's boundary is listed only where a wave doubles the cell.", "The dispersion's lines are in the reciprocal axes of the conventional cell, and run from Γ up to the wave that doubles the primitive cell. A point with * is interpolated, which is least sure for the lowest branches, and can make a real mode imaginary. At ζ = 0 the longitudinal modes have their shift for that direction.", "A negative frequency is an imaginary one.", "Wavevectors q are in the reciprocal axes of the conventional cell.", "The remaining notes are on the crystal's structure and ground state.", "The gap in r²SCAN is typically 20 to 30% too narrow, by our tests."], "caution": "Some of these results are doubtful; see the notes after them.", "structure": {"cell": {"a": 5.463, "c": 28.889}, "sites": [["Ba", "3a", 0, 0, 0], ["Nb", "6c", 0, 0, 0.1304], ["As", "6c", 0, 0, 0.3977], ["O", "6c", 0, 0, 0.3406], ["O", "9d", 0.5, 0, 0.5], ["O", "18h", 0.1652, 0.8348, 0.0844]], "relaxed_in": "r²SCAN", "starting_structure": "a calculated one, made by putting other elements into a structure from the Materials Project or the Crystallography Open Database and relaxing it with the learned potential PET-OMat"}, "values": {"has_imaginary_modes": true, "most_imaginary_frequency_cm-1": -79, "most_imaginary_at": "q = (0, 0, 3/2)", "highest_frequency_cm-1": 1044, "optical_frequencies_at_gamma_cm-1": [-79, -65, -65, 63, 63, 97, 119, 119, 119, 123, 123, 151, 167, 167, 167, 189, 189, 252, 252, 253, 318, 320, 320, 325, 325, 355, 364, 364, 392, 392, 407, 407, 409, 448, 535, 535, 768, 768, 772, 772, 845, 899, 910, 973, 1034], "highest_longitudinal_frequency_at_gamma_cm-1": 1044, "frequencies_at_zone_boundary_cm-1": {"q = (0, 0, 3/2)": [-79, 28, 28, 40, 40, 46, 46, 62, 97, 116, 117, 117, 122, 122, 135, 135, 151, 179, 204, 204, 255, 255, 262, 316, 316, 324, 324, 356, 366, 366, 399, 400, 400, 400, 400, 436, 446, 535, 535, 768, 768, 771, 771, 898, 908, 968, 976, 1044], "q = (1/2, 0, 1/2)": [-55, 50, 57, 62, 68, 103, 110, 111, 111, 124, 132, 135, 164, 172, 185, 186, 201, 204, 215, 256, 262, 265, 268, 274, 278, 296, 304, 315, 348, 363, 368, 392, 404, 410, 414, 442, 444, 545, 697, 751, 774, 775, 876, 884, 903, 903, 1002, 1018], "q = (0, 1/2, 1)": [-54, 27, 54, 55, 97, 101, 113, 114, 118, 122, 134, 151, 158, 164, 166, 190, 191, 201, 213, 259, 266, 267, 271, 274, 276, 296, 301, 320, 351, 360, 383, 392, 395, 410, 418, 419, 457, 545, 697, 751, 774, 775, 874, 885, 902, 904, 999, 1021]}, "dispersion_cm-1": {"(ζ, 0, 0)": {"ζ = 0": [-79, -65, -59, 0, 0, 0, 63, 68, 97, 119, 119, 119, 123, 151, 160, 167, 167, 189, 189, 245, 252, 253, 318, 320, 320, 323, 325, 325, 355, 364, 369, 392, 401, 407, 407, 409, 448, 535, 663, 768, 772, 772, 845, 899, 910, 938, 973, 1034], "ζ = 3/4*": [-67, 42, 50, 51, 59, 83, 84, 105, 109, 121, 121, 129, 154, 162, 164, 165, 184, 199, 213, 216, 245, 247, 281, 285, 305, 314, 326, 328, 349, 355, 381, 393, 399, 408, 417, 434, 443, 541, 674, 767, 771, 773, 833, 897, 906, 923, 992, 1027], "ζ = 1*": [-79, -32, -32, 35, 35, 50, 54, 54, 97, 119, 119, 120, 120, 125, 143, 143, 151, 177, 201, 201, 254, 254, 262, 317, 317, 324, 324, 356, 365, 365, 396, 396, 399, 404, 404, 436, 446, 535, 535, 768, 768, 771, 771, 899, 908, 969, 976, 1044], "ζ = 3/2": [-54, 27, 54, 55, 97, 101, 113, 114, 118, 122, 134, 151, 158, 164, 166, 190, 191, 201, 213, 259, 266, 267, 271, 274, 276, 296, 301, 320, 351, 360, 383, 392, 395, 410, 418, 419, 457, 545, 697, 751, 774, 775, 874, 885, 902, 904, 999, 1021]}, "(ζ, ζ, 0)": {"ζ = 0": [-79, -65, -59, 0, 0, 0, 63, 68, 97, 119, 119, 119, 123, 151, 160, 167, 167, 189, 189, 245, 252, 253, 318, 320, 320, 323, 325, 325, 355, 364, 369, 392, 401, 407, 407, 409, 448, 535, 663, 768, 772, 772, 845, 899, 910, 938, 973, 1034], "ζ = 1/3*": [43, 49, 60, 97, 101, 106, 113, 120, 131, 134, 142, 151, 169, 170, 185, 193, 195, 203, 227, 233, 249, 255, 256, 285, 287, 293, 325, 326, 345, 351, 355, 362, 400, 426, 428, 436, 446, 540, 721, 722, 778, 778, 880, 882, 903, 904, 1005, 1009], "ζ = 1/2": [-54, 27, 54, 55, 97, 101, 113, 114, 118, 122, 134, 151, 158, 164, 166, 190, 191, 201, 213, 259, 266, 267, 271, 274, 276, 296, 301, 320, 351, 360, 383, 392, 395, 410, 418, 419, 457, 545, 697, 751, 774, 775, 874, 885, 902, 904, 999, 1021]}, "(0, 0, ζ)": {"ζ = 0": [-79, -65, -65, 0, 0, 0, 63, 63, 97, 119, 119, 123, 123, 148, 151, 167, 167, 167, 189, 189, 252, 252, 262, 320, 320, 325, 325, 355, 364, 364, 392, 392, 399, 407, 407, 434, 448, 535, 535, 768, 768, 772, 772, 899, 908, 972, 973, 1044], "ζ = 3/4*": [-79, -47, -47, 28, 28, 39, 58, 58, 97, 120, 120, 120, 120, 133, 150, 150, 151, 174, 198, 198, 253, 253, 262, 318, 318, 324, 324, 355, 365, 365, 394, 394, 399, 405, 405, 435, 447, 535, 535, 768, 768, 771, 771, 899, 908, 970, 975, 1044], "ζ = 5/4*": [-79, 11, 11, 40, 40, 49, 49, 59, 97, 118, 118, 119, 121, 121, 137, 137, 151, 178, 203, 203, 255, 255, 262, 316, 316, 324, 324, 356, 366, 366, 398, 398, 399, 402, 402, 436, 446, 535, 535, 768, 768, 771, 771, 899, 908, 969, 976, 1044], "ζ = 3/2": [-79, 28, 28, 40, 40, 46, 46, 62, 97, 116, 117, 117, 122, 122, 135, 135, 151, 179, 204, 204, 255, 255, 262, 316, 316, 324, 324, 356, 366, 366, 399, 400, 400, 400, 400, 436, 446, 535, 535, 768, 768, 771, 771, 898, 908, 968, 976, 1044]}}, "density_of_states": {"bin_width_cm-1": 100, "percent_of_modes": [11, 23, 15, 16, 9, 2, 2, 7, 4, 5, 3], "percent_imaginary": 2.0}, "mean_frequency_cm-1": null, "zero_point_energy_meV_per_atom": null, "vibrational_entropy_J_per_K_mol_atoms": null, "isochoric_heat_capacity_J_per_K_mol_atoms": null}, "ground_state": {"method": "r²SCAN", "program": "our DFT code", "energy_above_hull_meV_per_atom": 9, "magnetic_order": "none"}, "notes_on_the_results": {"notes": ["There are imaginary modes at 4 of the 4 wavevectors that were calculated. The lowest calculated mode is 79i cm⁻¹ at q = (0, 0, 3/2). It has 100% of its kinetic energy on O, and moves the atoms mostly perpendicular to c. O moves furthest. So the crystal would distort at 0 K, unless zero-point motion prevents it. Heat can make such a structure stable, which harmonic phonons can't show.", "The sums over the modes don't count as values, since they need every mode to be real. With every imaginary mode, which is 2.0% of all, taken as a real one of the same size, the sums over the zone give a mean frequency of 366 cm⁻¹, a zero-point energy of 68.1 meV per atom, and at 298 K an entropy of 23.0 and a heat capacity of 18.8 J/(K·mol of atoms). The lowest gap in the spectrum runs from 458 to 535 cm⁻¹."]}, "run_times": {"this_property": ["Our DFT code, r²SCAN single point (16 atoms, 128 k-points): 16 s on 4 vCPUs (AMD EPYC).", "Our DFT code, r²SCAN single point, 54 runs: from 11 s (16 atoms, 128 k-points) to 32 s (32 atoms, 64 k-points) on 16 vCPUs, summing to 18 min.", "Our DFT code, r²SCAN DFPT permittivity and Born charges with their ground state (16 atoms, 64 k-points, further k-points of its own for the field's response): 16 s on 16 vCPUs (AMD EPYC).", "phonopy, phonon spectrum and thermal properties from given force constants (16 atoms): 4 s on 4 vCPUs (AMD EPYC).", "phonopy, phonon density of states from given force constants (16 atoms): 3 s on 4 vCPUs (AMD EPYC).", "phonopy, phonon dispersion from given force constants (16 atoms): 2 s on 4 vCPUs (AMD EPYC).", "Together these used 5.0 vCPU-hours."]}}